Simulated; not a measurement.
{"formula": "Sn2O(CN2)", "space_group": "Pccn", "property": "Seebeck coefficient against doping and temperature", "of": {"carriers": "electrons"}, "method": {"name": "Boltzmann equation at a constant relaxation time, on HSE06's bands with spin–orbit coupling, as our own script fitted them to its levels and r²SCAN's", "program": "The DFT code and BoltzTraP2 26.3.1", "known_error": "In our only tests with gaps over 1 eV in r²SCAN, on three oxides and TiCoSb, whose gaps reach 2.2 eV, it fell short of all 14 measured coefficients, typically by a third. Our checks add no k-points between the lines that a note describes, so a value can occasionally be off by several times what they show, above all where many bands cross near an edge, as in a supercell."}, "notes": ["Each mass is that of one parabolic band with as many electrons and the same conductivity or Seebeck coefficient.", "The values without an axis are for grains of all orientations side by side.", "While one sign of carrier conducts, the coefficient depends on how the relaxation time changes with energy, and not on its length. The second set of values has scattering in proportion to the density of states, which in doped crystals missed measurements by more, nearly always falling short, and sometimes had the wrong sign.", "Doping only moves the Fermi level in the static crystal's bands, which is crude at 10²¹ per cm³. Phonon drag and polarons are left out, and whether the crystal can be so doped or so heated isn't calculated.", "The remaining notes are on the crystal's structure and ground state.", "The gap in r²SCAN is typically 20 to 30% too narrow, by our tests."], "values": {"net_doping_per_cm3": [1e+18, 1e+19, 1e+20, 1e+21], "seebeck_coefficient_microvolt_per_K": {"300 K": [-461, -267, -106, -40], "600 K": [-565, -368, -188, -78], "900 K": [-634, -437, -249, -110]}, "seebeck_coefficient_with_scattering_by_density_of_states_microvolt_per_K": {"300 K": [-409, -216, -62, 25], "600 K": [-499, -303, -125, 4], "900 K": [-556, -359, -171, -23]}, "seebeck_coefficient_by_axis_microvolt_per_K": {"a": {"300 K": [-462, -269, -109, -37], "600 K": [-566, -369, -188, -77], "900 K": [-636, -438, -250, -115]}, "b": {"300 K": [-462, -268, -107, -43], "600 K": [-565, -368, -187, -79], "900 K": [-634, -436, -248, -107]}, "c": {"300 K": [-458, -263, -99, -40], "600 K": [-561, -365, -187, -76], "900 K": [-634, -437, -250, -107]}}, "conductivity_over_relaxation_time_1e18_per_ohm_m_s": {"300 K": [0.057, 0.56, 5.1, 39], "600 K": [0.05, 0.5, 4.7, 36], "900 K": [0.044, 0.44, 4.2, 33]}, "conductivity_over_relaxation_time_by_axis_1e18_per_ohm_m_s": {"a": {"300 K": [0.062, 0.61, 5.6, 42], "600 K": [0.055, 0.55, 5.2, 39], "900 K": [0.049, 0.49, 4.7, 36]}, "b": {"300 K": [0.08, 0.79, 7.1, 54], "600 K": [0.071, 0.7, 6.6, 51], "900 K": [0.062, 0.62, 6.0, 46]}, "c": {"300 K": [0.03, 0.29, 2.5, 21], "600 K": [0.025, 0.25, 2.3, 18], "900 K": [0.022, 0.22, 2.1, 16]}}, "undoped_seebeck_coefficient_microvolt_per_K": {"900 K": -105}, "undoped_seebeck_coefficient_with_scattering_by_density_of_states_microvolt_per_K": {"900 K": 215}, "undoped_seebeck_coefficient_by_axis_microvolt_per_K": {"a": {"900 K": -158}, "b": {"900 K": -136}, "c": {"900 K": null}}, "undoped_conductivity_over_relaxation_time_1e18_per_ohm_m_s": {"900 K": 2.2e-05}, "undoped_conductivity_over_relaxation_time_by_axis_1e18_per_ohm_m_s": {"a": {"900 K": 2.3e-05}, "b": {"900 K": 3e-05}, "c": {"900 K": 1.2e-05}}, "undoped_carriers_of_each_sign_per_cm3": {"900 K": 260000000000000.0}, "fermi_level_above_the_conduction_band_bottom_eV": {"300 K": [-0.08, -0.01, 0.08, 0.33], "600 K": [-0.21, -0.09, 0.05, 0.31], "900 K": [-0.37, -0.19, 0.0, 0.28]}, "conductivity_mass_in_electron_masses": {"300 K": [0.49, 0.5, 0.56, 0.73], "600 K": [0.56, 0.56, 0.6, 0.78], "900 K": [0.64, 0.64, 0.66, 0.86]}, "seebeck_mass_in_electron_masses": {"300 K": [0.78, 0.78, 0.84, 1.4], "600 K": [0.87, 0.87, 0.93, 1.3], "900 K": [0.99, 1.0, 1.0, 1.3]}, "highest_power_factor_over_relaxation_time_1e10_W_per_m_K2_s": {"300 K": 6.3, "600 K": 22, "900 K": 40}, "doping_at_that_power_factor_per_cm3": {"300 K": 1e+21, "600 K": 1e+21, "900 K": 9e+20}, "seebeck_coefficient_at_that_power_factor_microvolt_per_K": {"300 K": -40, "600 K": -78, "900 K": -117}, "with_a_coefficient_of_at_least_100_microvolt_per_K": {"highest_power_factor_over_relaxation_time_1e10_W_per_m_K2_s": {"300 K": 5.8, "600 K": 20}, "doping_at_that_power_factor_per_cm3": {"300 K": 6e+19, "600 K": 5e+20}, "seebeck_coefficient_at_that_power_factor_microvolt_per_K": {"300 K": -132, "600 K": -101}}, "gap_of_these_bands_eV": 1.99}, "structure": {"cell": {"a": 5.46, "b": 13.506, "c": 5.561}, "sites": [["Sn", "8e", 0.0476, 0.1505, 0.4651], ["C", "4a", 0, 0, 0], ["O", "4c", 0.25, 0.25, 0.2504], ["N", "8e", 0.1231, 0.0665, 0.0874]], "relaxed_in": "r²SCAN", "starting_structure": "a calculated one from the Materials Cloud three-dimensional crystals database, as copied in the data set Massive Atomic Diversity"}, "ground_state": {"method": "r²SCAN", "program": "dft", "energy_above_hull_meV_per_atom": 78, "magnetic_order": "none"}, "notes_on_the_results": {"notes": ["The bands are r²SCAN's, corrected by a fit to HSE06's own levels at 36 k-points. Near the edges the fit misses a point that is left out of it by about 1 meV, on average.", "The bands have a gap of 1.99 eV, against a gap of 1.58 eV in r²SCAN with spin–orbit coupling.", "The sums count the calculated bands' states within 1.2 eV of the band edges, with BoltzTraP2's limit on the Fermi function's argument (fd._FD_XMAX) set to 60. For the second set, our script finds the mean squared velocity at each energy in bins of 0.005 meV, on up to eight randomly shifted k-meshes.", "BoltzTraP2 interpolated the bands from 830 k-points that symmetry leaves distinct, and misses further points near the edges by about 1 meV. The crystal's lattice planes lie up to 13.5 Å apart, so each k-point near a band edge was put on a line of 16 across the zone, at right angles to those planes. As a check, the sums were repeated with lines of half as many, and with a Fourier series that is smoother from one line to the next, each time with other random shifts. That changes the given tables of Seebeck coefficients and conductivities by 2% or less, with a coefficient's size taken as at least 86 μV/K and at most 500. Any that it changes by over 5%, or doesn't give, is null, as is an axis's coefficient wherever its conductivity is. So is any mass or power factor that rests on one, or itself changes by over 10%, or whose best doping isn't settled.", "The undoped values hang on the gap, and the coefficient above all on the assumption that electrons and holes have the same relaxation time. At 900 K the two sets disagree even in its sign, so the bands alone don't settle it. At 900 K they hold only for a perfect crystal, since a real one's defects can outnumber so few carriers. At 300 and 600 K so few carriers cross the gap that they aren't given.", "The highest power factor is sought among the dopings of 10¹⁷ to 10²¹ per cm³ that give the coefficient the carriers' own sign, and leave the Fermi level within 0.5 eV of the gap. At 300 and 600 K it is still rising at one of those limits. At 300 and 600 K its coefficient is under 100 μV/K in size, so the carriers' own conduction of heat would leave a poor thermoelectric."]}, "run_times": {"this_property": ["r²SCAN+SOC single point with band energies, 7 runs (24 atoms, 24 k-points): from 17 s (bands at 4 k-points) to 58 s (bands at 51 k-points) on 16 vCPUs (AMD EPYC), summing to 4.6 min.", "Gaussian-process model of a hybrid's correction to the bands, 3 runs: 1 s each on 4 vCPUs (AMD EPYC), summing to 3 s.", "HSE06+SOC single point with band energies, 4 runs (24 atoms, 12 k-points, light settings): from 51 s to 85 s (both of those: bands at 9 k-points) on 32 vCPUs (AMD EPYC), summing to 4.7 min.", "r²SCAN+SOC single point with band energies, 8 runs (24 atoms, 24 k-points): from 56 s to 3.3 min (both of those: bands at 79 k-points) on 16 vCPUs (Intel Xeon), summing to 14 min.", "BoltzTraP2, band interpolation and Boltzmann transport, 3 runs (24 atoms): from 9 s (6 bands, 440 irreducible k-points) to 18 s (7 bands, 830 irreducible k-points) on 4 vCPUs (AMD EPYC), summing to 42 s.", "Together these used 7.6 vCPU-hours."]}}